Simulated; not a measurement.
{"material": "amorphous Ta₈₈Sc₁₂ oxide", "nominal_atomic_percent": {"O": 70.41, "Sc": 3.55, "Ta": 26.04}, "how_its_cells_were_made": "The learned potential PET-MAD-S 1.6 cooled 6 melts of about 101 atoms (starting temperature 4100 to 4400 K) at 90 to 97 K/ps, with its pressure corrected to DFT's, to 45% of their starting temperature, and then to 300 K in a few ps. VASP, in r²SCAN+rVV10 without spin, then relaxed each glass's atoms and volume at 0 K. Springs kept the hot anions from pairing. So fast a quench leaves more disorder than a real glass has, and the composition may really crystallise or unmix.", "cell": "Number 6 of 6. One cell's values scatter about the glass's.", "atoms_in_the_cell": {"O": 71, "Sc": 4, "Ta": 26}, "structure": {"method": "A learned potential's quench, last relaxed in r²SCAN+rVV10 by our DFT code.", "cubic_cell_side_angstrom": 11.177, "positions_angstrom": {"O": [[0.9, 3.4, 6.46], [4.57, 0.86, 0.11], [8.51, 0.72, 6.35], [7.4, 2.62, 8.09], [4.35, 5.88, 3.26], [3.71, 5.78, 5.69], [2.77, 8.69, 7.41], [0.97, 8.45, 5.15], [3.76, 8.61, 4.4], [4.4, 3.43, 7.51], [9.24, 3.62, 6.49], [9.37, 2.26, 10.24], [9.35, 7.63, 4.16], [0.22, 2.5, 2.71], [7.73, 2.65, 4.27], [9.2, 10.54, 8.57], [0.13, 1.07, 5.19], [10.96, 1.57, 8.18], [10.85, 8.46, 7.62], [4.36, 9.42, 9.82], [7.95, 8.29, 2.12], [2.2, 9.82, 0.99], [4.38, 10.9, 2.51], [8.2, 8.35, 7.66], [5.71, 3.31, 10.27], [1.21, 10.65, 7.01], [6.63, 6.8, 0.3], [6.54, 7.41, 3.9], [2.03, 4.79, 1.87], [8.27, 10.43, 3.06], [8.96, 6.74, 9.53], [2.03, 7.57, 2.22], [2.45, 4.23, 9.94], [6.78, 9.66, 5.52], [6.13, 9.71, 0.33], [5.45, 7.35, 6.52], [10.59, 8.56, 1.55], [8.5, 9.08, 10.9], [10.45, 6.11, 6.12], [3.9, 6.08, 8.42], [8.04, 4.53, 10.45], [6.59, 5.32, 8.08], [10.65, 10.95, 2.6], [0.97, 1.82, 11.05], [1.14, 5.75, 7.95], [0.55, 6.24, 10.75], [11.01, 8.73, 10.01], [3.31, 2.87, 0.73], [2.82, 1.19, 5.66], [9.28, 9.54, 5.62], [1.04, 10.8, 9.55], [4.32, 10.58, 6.76], [5.9, 1.78, 6.08], [5.36, 2.62, 2.84], [5.99, 4.65, 5.33], [10.96, 3.93, 0.61], [4.47, 8.15, 1.76], [2.6, 1.76, 8.11], [6.44, 10.23, 8.34], [5.94, 7.59, 9.31], [10.31, 4.49, 8.96], [9.2, 6.0, 1.08], [1.99, 10.45, 3.75], [8.15, 5.19, 3.62], [4.86, 1.08, 8.8], [3.73, 6.5, 11.18], [2.39, 1.57, 2.54], [6.4, 4.96, 1.97], [7.16, 0.88, 10.49], [2.12, 7.98, 9.75], [9.96, 11.08, 0.16]], "Sc": [[4.78, 8.78, 7.84], [2.57, 9.92, 5.73], [3.82, 2.7, 9.85], [1.01, 8.23, 0.41]], "Ta": [[10.53, 7.97, 5.7], [5.66, 11.0, 10.06], [0.68, 0.77, 3.46], [7.19, 6.13, 9.64], [4.2, 1.55, 1.86], [4.27, 1.31, 6.92], [1.13, 1.5, 6.89], [3.13, 9.48, 2.51], [1.37, 3.05, 1.31], [10.79, 0.99, 10.05], [7.93, 8.93, 4.12], [10.79, 4.57, 7.13], [9.29, 9.8, 1.44], [6.59, 4.02, 3.67], [7.8, 2.36, 6.18], [2.25, 5.98, 9.37], [4.81, 7.1, 4.76], [3.23, 6.21, 1.81], [9.3, 8.77, 9.27], [7.46, 2.69, 9.9], [7.74, 6.34, 2.17], [1.22, 9.26, 8.51], [4.87, 5.15, 7.06], [5.21, 8.15, 11.11], [10.15, 5.18, 10.75], [7.9, 10.12, 7.03]]}}, "density": {"method": "The volume that VASP's r²SCAN+rVV10 gave after the learned potential's quench.", "known_error": "It was 4% from the measured density (root mean square) in 45 oxide glasses and dense films.", "g_per_cm3": 7.16}, "thermal_conductivity": {"method": "Calculated by the harmonic theory of Allen and Feldman, in r²SCAN+rVV10 without spin, by our plane-wave PAW DFT code. That relaxed the cell's atoms again at its volume, to 0.003 eV/Å, and found its force constants by perturbation theory, at 500 eV and Γ. They were interpolated to 4×4×4 wavevectors, with the long-ranged forces of the Born charges. A mode's diffusivity sums its couplings to the others by the heat flux, and we gave that sum's delta function a Gaussian's standard deviation of 1.1 meV, which is four spacings of the lower half of the modes. The modes have Bose–Einstein statistics, and the structure is frozen at every temperature. Anharmonicity, the long free paths of sound waves, any electrons' heat and a film's interfaces are left out.", "known_error": "It usually reads low, and it failed its check on films. For about 55 bulk oxide glasses at room temperature, it gave a median 0.8 of the measured value, and 0.65 to 1.1 for eight in ten. About a quarter of those were measured as diffusivities, which we multiplied by our own heat capacities. For 19 oxide and nitride films the median was 0.8 too, but that range was 0.5 to 1.6, and it predicted the changes between one laboratory's films no better than assuming none. In–Zn and In–Ga–Zn oxides read 0.45 to 0.75, and no oxide of Hf or Zr could be checked. Other temperatures are nearly unchecked, and the cold values can be much lower still, as Si₃N₄'s was at 100 K.", "at_300_k_w_per_m_k": 0.661, "along_x_y_and_z_at_300_k_w_per_m_k": [0.64, 0.681, 0.661], "by_temperature_w_per_m_k": {"100 K": 0.345, "150 K": 0.465, "200 K": 0.551, "250 K": 0.614, "300 K": 0.661, "400 K": 0.721, "500 K": 0.756, "600 K": 0.777}}, "dielectric_response": {"method": "Perturbation theory in r²SCAN+rVV10 by our DFT code, on a shifted 2×2×2 mesh, with the ions' part from the harmonic modes at Γ. One soft mode can dominate that part in a cell.", "known_error": "These weren't themselves checked against measurements. In 356 oxide cells both constants were a median 2% above those of a method in VASP, whose static constant erred by about 25% against measured oxides. That one was 1.6 to 1.8 times too high for five of nine films with much La or Zr, and only 0.4 to 0.6 of the four highest measured constants, those of Nb₂O₅, SrTa₂O₆, LaLuO₃ and a bismuth borate.", "electronic_dielectric_constant": 4.2, "static_dielectric_constant": 17.8, "mean_born_charges_e": {"O": -2.43, "Sc": 4.06, "Ta": 6.0}}, "run_times": ["r²SCAN+rVV10 relaxation, perturbation theory with a field and Allen–Feldman sums in our DFT code (101 atoms): 561 s on 16 vCPUs (AMD EPYC)."]}